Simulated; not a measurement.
{"formula": "Mg5ZrAu4", "space_group": "P4/mmm", "property": "magnetic ground state among collinear orders", "method": {"name": "r²SCAN", "program": "dft", "known_error": "On metals with no moment on V to Ni or in an f shell in our tests, it told rightly whether a magnet has a net moment or is an antiferromagnet in 4 of 7, gave moments to 7 of 18 that have no magnetic order, and made weak magnets' moments several times too large. Its competing phases and elements may have used any of our builds. Put on one zero, their energies agreed within 0.13 meV per atom in nine of ten, but about one magnetic run in fifty ended in another state."}, "notes": ["The moments are spins alone, and a site's is that within a sphere whose radius is about 0.4 of its atom's shortest bond.", "The values with spin–orbit coupling rest on a further run, with no atom moved and the spins started along c. All the others leave it out.", "r²SCAN can give a metal moments that are too large, or that the real one lacks, and can choose the wrong order."], "caution": "Some of these results are doubtful; see the notes after them.", "structure": {"cell": {"a": 3.21, "c": 17.967}, "sites": [["Mg", "1a", 0, 0, 0], ["Mg", "2g", 0, 0, 0.1878], ["Mg", "2g", 0, 0, 0.3737], ["Zr", "1d", 0.5, 0.5, 0.5], ["Au", "2h", 0.5, 0.5, 0.0936], ["Au", "2h", 0.5, 0.5, 0.2825]], "relaxed_in": "r²SCAN", "starting_structure": "a calculated one from the Alexandria database"}, "values": {"magnetic_order": "antiferromagnetic", "kind_of_order_is_decided_in_this_method": false, "net_moment_μB_per_formula_unit": 0.0, "site_moments_μB": {"Zr": [0.54, -0.54]}, "with_spin_orbit": {"sizes_of_spin_moments_μB": {"Zr": 0.51}}, "without_it_on_the_same_k_points": {"sizes_of_spin_moments_μB": {"Zr": 0.51}}, "list_of_orders": [{"order": "spins opposed in none of the Zr–Zr pairs at 3.22 Å and all at 17.87 Å", "energy_meV_per_magnetic_atom": -1.4}, {"order": "parallel spins", "energy_meV_per_magnetic_atom": 0}, {"order": "the ground state's order (spins opposed in 1/4 of the Zr–Zr pairs at 3.22 Å and none at 17.87 Å)", "energy_meV_per_magnetic_atom": 1.5}, {"order": "spins opposed in half of the Zr–Zr pairs at 3.22 Å and none at 17.87 Å (0.4 μB on Zr)", "energy_meV_per_magnetic_atom": 14.2}]}, "ground_state": {"method": "r²SCAN", "program": "dft", "energy_above_hull_meV_per_atom": 93}, "notes_on_the_results": {"notes": ["By their coarse meshes of k-points, the list's energies can be several meV off.", "The magnetic order is undecided, since the lowest states are too close to rank with confidence. One of them has a net moment of 0.9 μB per formula unit, and the values are for another. Spins are opposed in 1/4 of the Zr–Zr pairs at 3.21 Å and in half at 4.54 Å. The spins form (100) layers 3.2 Å apart, two up and two down.", "This is the lowest state found from ten collinear starts. The list's distances and energies, per Zr, are from rougher runs with fewer k-points, on the structure relaxed from parallel spins. With the two compared states relaxed and with the full k-points, this state lies 0.7 meV per Zr below parallel spins. The order that is lowest in the list ends 4.2 meV per Zr above this one. The list leaves out further states, from +23 up.", "In its magnetic order, a distortion strains the crystal by up to 0.2% and shifts atoms by up to 0.03 Å, which is averaged out in the structure that is given."]}}